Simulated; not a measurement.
{"formula": "Li3NdBi2", "space_group": "P-3m1", "property": "surface energy and work function", "of": {"face": "(0 1 -1 1)", "terminations": ["Li, with Li at 0.67 Å and Bi at 1.50 Å beneath it as cut", "Li, with Bi at 0.83 Å beneath it as cut"]}, "method": {"name": "r²SCAN on a slab", "program": "our DFT code", "known_error": "In our r²SCAN tests, work functions were 0.2 eV too low on average and up to 0.7 (37 faces of 16 crystals), and five elements' mean surface energies within 21% of measurement; compounds' are untested."}, "notes": ["The surface stress is rough: in our test on one face of a metal, it went from 0.8 to 1.9 N/m with the mesh and the thickness.", "The cut breaks 12.5 Li–Bi (2.81 to 3.27 Å), 12.5 Li–Nd (3.74 to 3.79 Å), 7.5 Li–Li (2.92 Å) and 5.0 Nd–Bi (3.31 Å) bonds per nm², for the two new faces together.", "The slab's two sides differ, so its energy and stress are their means, and any pair of numbers is in the order of the terminations.", "The slab is bare and stoichiometric. A learned potential (PET-OMat) chose its cut and starting positions, from which r²SCAN relaxed it, with its middle held. A reconstruction may have been missed, and no other thickness was tried.", "The values leave out spin–orbit coupling.", "The remaining notes are on the crystal's structure and ground state.", "Nd is calculated as trivalent, with its 4f electrons held in the core, so their moment and levels are left out. Its PAW file is pslibrary's, regenerated with an added f projector that was set by agreement with VASP.", "The ground state's values with spin–orbit coupling are our DFT code's without it, plus the changes that VASP finds in r²SCAN, since our DFT code can't add it with our PAW files that hold 4f electrons in the core."], "caution": "The crystal's structure or ground state is in some doubt; see the notes after the results.", "values": {"mean_surface_energy_J_per_m2": 0.54, "work_function_eV": [2.51, 3.54], "mean_tensile_surface_stress_averaged_over_directions_N_per_m": 0.4, "outer_atoms_move_out_from_slab_middle_A": [{"Li": -0.42}, {"Li": 0.0}]}, "structure": {"cell": {"a": 4.688, "c": 7.48}, "sites": [["Li", "1a", 0, 0, 0], ["Li", "2d", "1/3", "2/3", 0.146], ["Nd", "1b", 0, 0, 0.5], ["Bi", "2d", "1/3", "2/3", 0.7537]], "relaxed_in": "r²SCAN", "starting_structure": "a measured one from the Crystallography Open Database", "slab": {"atoms": 24, "thickness_A": 14.3, "surface_cell": {"a": 4.69, "b": 8.83, "gamma": 105.4}}}, "ground_state": {"method": "r²SCAN", "program": "our DFT code", "energy_above_hull_meV_per_atom": 0, "magnetic_order_without_4f_moments": "none"}, "notes_on_the_results": {"notes": ["Another cut of this face gives 0.49 J/m².", "The remaining notes are on the crystal's structure and ground state.", "The ground state's bands, in r²SCAN, touch or overlap only slightly, and that functional can close a real gap.", "Spin–orbit coupling takes the ground state's density of states at the Fermi level from 0.03 to 0.09 per eV per atom."]}, "run_times": {"this_property": ["The learned potential PET-OMat, first guess at the structure, which DFT may not use (6 atoms): 9 s on 4 vCPUs (AMD EPYC).", "The learned potential PET-OMat, screening and relaxations of candidate slabs, 3 runs (at most 112 atoms): from 45 s (1 face) to 3.9 min (13 faces) on 16 vCPUs, summing to 5.8 min.", "Our DFT code, r²SCAN relaxation in a fixed cell, 4 runs (cell with vacuum): from 28 s (24 atoms, 40 k-points, 5 steps) to 2.2 min (48 atoms, 20 k-points, 4 steps) on 16 vCPUs (Intel Xeon), summing to 4.2 min.", "Our DFT code, r²SCAN single point, 6 runs: from 21 s (12 atoms, 756 k-points) to 2.2 min (48 atoms, 42 k-points, cell with vacuum) on 16 vCPUs (Intel Xeon), summing to 6.3 min.", "Our DFT code, r²SCAN single point, 2 runs (6 atoms): 2.7 min (1,536 k-points) and 2.8 min (1,596 k-points) on 4 vCPUs (AMD EPYC).", "Our DFT code, r²SCAN single point with band energies, 3 runs (cell with vacuum): from 46 s (24 atoms, 84 k-points, bands at 22 k-points) to 3.0 min (48 atoms, 42 k-points, bands at 17 k-points) on 16 vCPUs (Intel Xeon), summing to 4.6 min.", "Together these used 5.9 vCPU-hours.", "These runs were for 4 cuts of its faces together."]}}